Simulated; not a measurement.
{"title": "the first reaction of F• near the C–Si back bond of (*Si)₂(*SiF)CF, on Si(100)-(2×1), with one F on each dimer atom", "sort": "an etchant's first reaction at a bond", "process": "chemical etching, by neutral molecules or atoms in a vacuum, with no ions, light or solvent", "equation": "the surface + F(g) → F (on its neighbour Si48), with none of the surface's bonds parted", "notation": "A star marks an atom that is bound to the rest of the solid, a dot a dangling bond, and (g) one molecule or atom in the gas.", "surface": "Si(100)-(2×1), with one F on each dimer atom. C took the place of the reacting Si atom.", "molecules": ["F, fluorine atom"], "method": {"slab": "The slab was cut from the bulk crystal, with 7 atomic layers and an H-capped back. The lowest 2 layers and their H are held. For this record DFT relaxed all but the 32 held atoms of the slab's 80 (Si₅₅CH₁₆F₈), in a periodic cell of 10.87 by 10.87 Å at 90° (1.18 nm²) that is 25 Å high.", "dft": "Plane-wave PAW DFT, with a cutoff of 570 eV (around which the plane waves fade out), a 2×2 mesh of k-points shifted from Γ by 0.5 and 0.5 of a step, Gaussian smearing of 0.01 eV and a dipole correction. Each gas is one molecule in a box, at the same cutoff. Structures were converged on r²SCAN+rVV10's own forces, to 0.03 eV/Å unless a doubt says otherwise, by our optimiser, in which a learned potential only chooses the next point. Each energy is then a single point with a search for lower electronic states, magnetic ones included. The values in HSE06-D3(BJ), rev-vdW-DF2 and RPBE are such single points on r²SCAN+rVV10's structures, and not those methods' own minima or saddles. RPBE has no dispersion term, so can put a state that dispersion binds, as it does a large adsorbed molecule, far too high.", "search": "Paths were searched with the potential PET-MAD (PET-MAD-S 1.6, learned from r²SCAN without spin), with D3(BJ) added. From 3 choices of reacting atoms it relaxed 96 poses with the bonds half made, tried to climb from 7 of them to saddles, and drove the bonds from 10 other starts, and found 7 paths, repeats included. The choices were of these sorts: at the reacting atom; at its neighbour. One of the lowest paths was then tried in DFT. A lower path, or another reaction altogether, may exist. Any barrier between the gas and the path's start wasn't searched for in DFT. Beside those counts, a second search from 29 new starts, with another learned potential, offered DFT one further path. Paths that begin after some other reaction were refused. That was so for 6 of the first search's tries, so another reaction may come first.", "zero_point_terms": "They are harmonic, from the vibrations of 6 atoms at and around the reacting bonds, with all the others held.", "warnings": "The optimiser's points go through the program's interface for dynamics, which can warn of a trajectory's energy whenever the search jumps to an unrelated structure. A real change of electronic state at a given structure shows against its single point, and is then listed as a doubt."}, "known_errors": ["For five abstractions of H from silanes and germane by H or Br atoms in the gas, whose measured activation energies are 0.03 to 0.22 eV, r²SCAN+rVV10 and HSE06-D3(BJ) gave no barrier, and CCSD(T) on r²SCAN+rVV10's paths was 67% too low, so all missed our mark. The highest step of one atom's removal didn't predict the measured activation energies of eight whole etches of Si and SiO₂, and missed our mark. Three of those, all by halogens or their atoms, had a stage for which no path to a stable product was found, and the other five were off by 0.8 eV on average (about 80%).", "In a random 44 steps with a whole barrier, a harder search from another seed moved that by a mean 0.04 eV (3%), and lowered no highest saddle by over 0.05 eV, but in two it found only a barrier 0.3 or 0.5 eV (5 or 48%) higher. Of eight with a partial or stray path, it lowered one by 1.05 eV (75% of those barriers' mean). Of 11 with no barrier, it gave a saddle in one. ", "Energies are electronic ones, extrapolated to no smearing, with no zero-point, thermal or entropy terms and no spin–orbit coupling. They hold for this slab and coverage, and the slab's size wasn't varied for this case.", "Only this bond was searched, so the etchant may react more easily at another. "], "doubts": ["Semilocal DFT spreads an unpaired electron too widely, which usually lowers a radical's barriers, and can remove them.", "Some of these results are doubtful; see the notes after them."], "reacting_bonds": {"mechanism_searched": "A search for the cleavage of just this bond found no path from the whole etchant and surface. So this one asked only for the radical's binding to either of its atoms, and the equation tells what followed.", "how_the_search_began": "at its neighbour", "bonds_to_form": ["Si48–F81"]}, "outcome": "No barrier was found along this path. DFT followed it downhill to the reacted state. It starts 0.24 eV below the reactants apart, with the gas's nearest atom 3.0 Å from one of the surface's.", "values": [{"quantity": "barrier from the path's start to its end", "definition": "No saddle was found, in r²SCAN+rVV10. The other methods didn't test that.", "eV": {"r²SCAN+rVV10": 0.0}}, {"quantity": "reaction energy", "definition": "The energy of the path's end less that of the reactants apart. It's negative where the step releases energy. The product is the minimum in which this path ends, and may not be the lowest.", "eV": {"r²SCAN+rVV10": -3.55, "HSE06-D3(BJ)": -3.19, "rev-vdW-DF2": -3.76, "RPBE": -3.21}, "agreement": "The slab's 3 methods with dispersion agree on the sign, and span 0.57 eV, or 16% of r²SCAN+rVV10's value. RPBE, without dispersion, has the same sign as r²SCAN+rVV10.", "zero_point_term_to_add_eV": {"r²SCAN+rVV10": 0.05}}], "notes": ["HSE06-D3(BJ)'s values are less sure, since the program warned of the path's end (dispersion reference change)."], "states": {"about": "All of these are r²SCAN+rVV10's, unless a key names another method. An atom's number is its place in the cell, and a bonded neighbour is any atom within about 1.3 times the sum of the covalent radii, which at a saddle can be a mere contact. Energies count from the surface before the step, with any arriving gas far away. Bader's charges are left out where their basins were doubtful, and on a slab with covalent bonds between like atoms, where their signs can mislead. Löwdin's are on another scale, and are too positive by the electrons that their orbitals miss, as their mean shows. Atoms' moments are Hirshfeld's. A slab's gap and edges are those of the whole thin slab at its k-points, surface states and underside included, so they aren't the material's own. Those points omit Γ, so they can overstate even the slab's gap, and serve only to compare states. The dipole is the whole cell's, and is positive where its positive end is on top.", "in_order": [{"state": "the surface before the step", "is": "a minimum", "bonded_neighbours_Å": {"Si48": "C49 1.98, Si36 2.34, Si33 2.40, Si56 2.41"}, "loewdin_charges_e": {"Si48": 0.26, "mean of all atoms": 0.04}, "gap_eV": {"r²SCAN+rVV10": 1.37, "HSE06-D3(BJ)": 1.83}, "band_edges_from_the_vacuum_eV": {"r²SCAN+rVV10": {"highest_filled": -6.75, "lowest_empty": -5.38}, "HSE06-D3(BJ)": {"highest_filled": -7.12, "lowest_empty": -5.29}}, "dipole_e_Å": -0.99}, {"state": "the arriving gas", "is": "an atom of F", "bonded_neighbours_Å": {"F81": "none"}, "loewdin_charges_e": {"F81": 0.0, "mean of all atoms": 0.0}, "moments_muB": {"molecule": 1.0, "F81": 1.0}}, {"state": "the path's start", "is": "no minimum, but the point from which DFT's free relaxation began, as the potential's search placed it", "energy_eV": -0.24, "lengths_Å": {"Si48–F81": 4.39}}, {"state": "the path's end", "is": "a minimum", "energy_eV": -3.55, "lengths_Å": {"Si48–F81": 1.64}, "bonded_neighbours_Å": {"Si48": "F81 1.64, C49 2.00, Si56 2.43, Si33 2.47, Si36 2.78", "F81": "Si48 1.64"}, "loewdin_charges_e": {"Si48": 0.75, "F81": -0.48, "mean of all atoms": 0.04}, "moments_muB": {"cell": 1.0, "Si36": 0.31, "Si48": 0.11}, "gap_eV": {"r²SCAN+rVV10": 0.35, "HSE06-D3(BJ)": 0.67}, "dipole_e_Å": -1.13}]}, "structures": {"about": "Positions in Å of the reacting groups and the atoms that hold them, with the vacuum along +z. The minima and saddles are r²SCAN+rVV10's. The slab is periodic in its plane, so two bonded atoms may be printed a cell apart.", "the path's start": "Si33 0.05 5.45 12.52; Si36 2.71 2.71 12.20; Si48 1.64 4.11 13.74; C49 3.25 4.92 14.58; Si56 0.59 2.31 14.96; F81 0.49 5.30 17.80", "the path's end": "Si33 0.09 5.40 12.45; Si36 2.67 2.75 12.25; Si48 1.50 4.36 14.19; C49 3.36 4.93 14.66; Si56 0.61 2.25 15.00; F81 0.78 5.30 15.32"}, "notes_on_the_results": {"doubts": ["The single point of the path's end has a force of 0.37 eV/Å, where the run that made its structure had 0.02.", "The program warned of the electronic state or energy of the path's end (changed spin)."]}, "run_times": ["r²SCAN+rVV10 relaxation, with the learned potential PET-MAD choosing the steps, 8 runs (80 to 81 atoms): 57 to 1,044 s each on 16 vCPUs (AMD EPYC, Intel Xeon).", "r²SCAN+rVV10 single point, with a search for lower electronic states, 10 runs (80 to 81 atoms): 76 to 1,978 s each on 16 vCPUs (AMD EPYC, Intel Xeon).", "search for the step's paths with the learned potential PET-MAD and D3(BJ), 2 runs (81 atoms): 536 to 3,096 s each on 16 vCPUs (AMD EPYC).", "starts for a second search with the learned potential PET-MAD and D3(BJ), 2 runs (81 atoms): 180 to 268 s each on 8 vCPUs (AMD EPYC).", "searches for saddles and their ends with a learned potential, and not DFT, 2 runs (81 atoms): 48 to 134 s each on one shared H100.", "single points on a second search's paths with the learned potential PET-MAD and D3(BJ), 2 runs (81 atoms): 33 to 48 s each on 4 vCPUs (AMD EPYC).", "r²SCAN+rVV10 relaxation of a molecule in the DFT code, with the learned potential PET-MAD choosing the steps (1 atoms): 19 s on 8 vCPUs (AMD EPYC).", "r²SCAN+rVV10 single point of a molecule in the DFT code, with a search for lower electronic states (1 atoms): 22 s on 8 vCPUs (AMD EPYC).", "r²SCAN+rVV10 search for saddles and their ends in the DFT code, with the learned potential PET-MAD choosing the steps, 2 runs (81 atoms): 1,492 to 5,886 s each on 16 vCPUs (AMD EPYC, Intel Xeon).", "search for the lowest product with the learned potential PET-MAD and D3(BJ) (81 atoms): 194 s on 16 vCPUs (Intel Xeon).", "rev-vdW-DF2 single point of a molecule in the DFT code, with a search for lower electronic states (1 atoms): 17 s on 8 vCPUs (AMD EPYC).", "RPBE single point of a molecule in the DFT code, with a search for lower electronic states (1 atoms): 8 s on 8 vCPUs (AMD EPYC).", "HSE06-D3(BJ) single point of a molecule in the DFT code, with a search for lower electronic states (1 atoms): 10 s on 8 vCPUs (AMD EPYC).", "rev-vdW-DF2 single point, with a search for lower electronic states, 3 runs (80 to 81 atoms): 61 to 703 s each on 16 vCPUs (AMD EPYC, Intel Xeon).", "RPBE single point, with a search for lower electronic states, 3 runs (80 to 81 atoms): 50 to 381 s each on 16 vCPUs (AMD EPYC, AMD EPYC 9755, Intel Xeon).", "HSE06-D3(BJ) single point, with a search for lower electronic states, 3 runs (80 to 81 atoms): 17 to 22 s each on one H100.", "r²SCAN+rVV10 force constants by finite differences in the DFT code, 4 runs (80 to 81 atoms): 910 to 3,030 s each on 16 vCPUs (Intel Xeon).", "r²SCAN+rVV10 force constants by finite differences in the DFT code (1 atoms): 24 s on 8 vCPUs (AMD EPYC).", "search for open lines to the bond with the learned potential PET-MAD and D3(BJ) (81 atoms): 490 s on 16 vCPUs (Intel Xeon).", "r²SCAN+rVV10 search for a direct attack in the DFT code, with the learned potential PET-MAD choosing the steps, 5 runs (81 atoms): 2,480 to 7,203 s each on 16 vCPUs (AMD EPYC, Intel Xeon).", "search for an intact product with the learned potential PET-MAD and D3(BJ) (81 atoms): 279 s on 16 vCPUs (Intel Xeon)."]}